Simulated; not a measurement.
{"film": "amorphous In–Ga–Zn oxide (In:Ga:Zn = 1:1:2)", "defect": "one added H", "method": "Plane-wave PAW DFT in VASP 6.6.1, with the potentials In_d, Ga_d_GW, Zn, O and H, at 450 eV, in a periodic amorphous cell of about 72 metal atoms, made self-consistent at the one k-point (¼, ¼, ¼). Each run begins with a rough one in PBEsol, which in a charged cell gives a BRMIX warning, as it starts from neutral atoms. Every run is a single point at a structure that r²SCAN relaxed in our DFT code, in a cell that a learned potential had quenched. A defect's structure is a minimum from a search about one site. It needn't be the lowest there, nor its charge the stable one. The cell has one defect for about 100 O, and a uniform background cancels any charge. Its O are matched to the perfect film's by the least movement, which also names any vacant site, and a distance from the defect is from the nearest of that site and its H. The O K edge is the absorption of X-rays by one O's 1s electron, in the dipole approximation, as the mean of three polarisations. The cell is made self-consistent, without spin, with a whole 1s electron or half of one taken from that O and from the cell, in the meta-GGA r²SCAN or LAK. With that density held, the empty levels are found at four special k-points. A line's energy is its level, plus the cost in total energy of the whole hole in the same functional, plus one constant for each method, which puts crystalline ZnO's highest peak at 537.6 eV, the median of seven published spectra, which span 1.1 eV. Lines are Gaussians, 1 eV wide at half height, and there are no vibrations or excitations of a second electron. Everything is for 528 to 548 eV. The edge is where the cross-section first reaches 0.25 Mb, the mean energy is weighted by it, and a peak is a maximum that stands out by 3% of the highest. An initial-state shift is the depth of r²SCAN's 1s level with no hole, less the mean in the perfect cell. For that, the levels of the half of the atoms that lie furthest from the defect are aligned with the perfect cell's. The O is the hydroxyl's, or at a vacancy the one within 4 Å whose level the vacancy changes most, up or down. It's compared with the O at the same site of the perfect film. A film's spectrum would be the mean over all its O. The initial-state shifts aren't corrected for the charged defect's periodic images or background. In, Ga and Zn count as bonded to O within 2.65, 2.35 and 2.5 Å, and to H within 2.45, 2.2 and 2.25, and H to O within 1.3.", "film's_making": "The film is modelled by 8 cubic, periodic and stoichiometric cells of 162 atoms, with no surface and no hydrogen of their own. A learned potential cooled each from a melt, at 30 K/ps from 1,900 to 700 K, at no pressure. Most compositions were cooled more slowly, but those like this one then tend to crystallise. r²SCAN relaxed the cells to zero pressure, though a cube keeps a shear stress of about 1 GPa, and aged them: it put a vacancy (neutral, and +2) or a proton at each O, or a hydride beside each metal atom, relaxed, undid that and relaxed again, and kept any form that was over 0.04 eV lower with no O–O or metal–metal bond. A wider search can still find lower ones. A sputtered or ALD film isn't made so, and its structure may differ.", "known_errors": "At three sites in r²SCAN with a whole hole, a 3×3×3 mesh in place of the four k-points changed the cross-section by 1% on average, and moved the edge and peaks by at most 0.1 eV, though a faint peak can come or go. No larger cell was tried, and no second code has repeated a spectrum.", "lab_check": "Six measured peaks of crystalline β-Ga₂O₃, In₂O₃ and Mg(OH)₂ were compared with our nearest ones. On the scale that we had fixed beforehand, from the highest peaks of ZnO and MgO, r²SCAN's with a whole hole were 1.0 eV off on average, or 30% of the peaks' spacing, which misses our bar of 15%. That matched different peaks of MgO, so after seeing the spectra we set the scale here on ZnO alone. On it the miss is 0.5 eV (15%) with a whole hole in either functional, which is no fresh test. Half a hole does as well on the oxides, but gives no separate first peak in the hydroxide. The heights weren't checked, and we found no measured spectrum of a film like these or of a defect.", "series": "O K edges: added H atoms in amorphous In–Ga–Zn oxide (In:Ga:Zn = 1:1:2)", "cell": {"name": "cell 4, site 136", "atoms_with_no_defect": "In18 Ga18 Zn36 O90", "side_Å": 12.73, "film's_density_g/cm³": 5.67}, "charge": "+1", "hydrogen_is": "a hydroxyl", "atoms_within_4_Å_of_the_defect_or_described_below,_by_their_numbers_in_this_cell,_xyz_in_Å": "H 162: 0.00 0.00 0.00; O 152: 0.09 0.74 -0.66; O 101: 0.02 -1.31 1.18; Ga 24: -0.07 -0.11 -2.41; Zn 41: 2.20 1.17 -0.17; Zn 58: -1.37 2.16 -0.41; O 91: 2.51 -0.91 -0.29; O 113: 0.24 -1.84 -1.96; O 114: 1.68 1.30 1.77; Zn 56: 0.63 -0.13 2.69; Ga 35: -1.71 -1.89 1.37; In 2: 1.30 -2.60 -0.15; O 161: -2.88 0.96 -0.03; Zn 70: 0.54 2.90 1.27; O 136: -2.46 -2.24 -0.34; In 9: -3.07 -0.55 -1.40; O 105: -1.85 0.06 -2.91; O 123: -1.44 2.89 1.44; O 147: 1.15 3.49 -0.50; O 106: -2.73 -0.78 2.40; Zn 46: -1.23 -3.09 -1.75; O 95: -0.77 0.90 3.56; In 1: -2.66 1.36 2.28; O 140: 3.10 1.28 -1.91; O 86: 0.80 0.80 -3.70; Zn 40: 3.34 -0.70 -2.03", "O": "atom 152", "is": "a hydroxyl's O", "neighbours_(and_how_many_O_each_metal_has)": "Ga at 1.94 Å (4 O), Zn at 2.05 Å (4 O), Zn at 2.21 Å (5 O); H at 0.998 Å", "from_the_defect_Å": 1.0, "in_the_perfect_film": "Ga at 1.83 Å (4 O), Zn at 1.92 Å (4 O), Zn at 1.95 Å (4 O)", "moved_from_there_Å": 0.14, "initial-state_shift_in_r²SCAN_eV": 1.29, "of_which_the_change_from_the_perfect_film_eV": 1.71, "absorption_in_the_perfect_film": {"cross-section_in_Mb_at_every_0.5_eV_from_528_eV": {"r²SCAN, whole hole": "0.00 0.00 0.00 0.00 0.00 0.01 0.04 0.12 0.23 0.34 0.48 0.63 0.72 0.88 1.03 0.99 0.95 0.92 0.89 0.83 0.77 0.75 0.75 0.74 0.69 0.66 0.60 0.50 0.40 0.32 0.30 0.30 0.30 0.28 0.25 0.24 0.25 0.27 0.28 0.29 0.29", "r²SCAN, half a hole": "0.00 0.00 0.00 0.00 0.01 0.04 0.10 0.17 0.24 0.32 0.41 0.47 0.58 0.80 0.95 1.00 0.99 1.00 1.03 0.99 0.97 0.96 1.01 1.00 0.95 0.90 0.82 0.69 0.55 0.47 0.41 0.38 0.36 0.33 0.30 0.30 0.33 0.34 0.32 0.31 0.32", "LAK, whole hole": "0.00 0.00 0.00 0.00 0.00 0.01 0.05 0.13 0.23 0.34 0.49 0.64 0.72 0.88 1.00 0.96 0.91 0.88 0.86 0.82 0.76 0.75 0.73 0.71 0.66 0.63 0.57 0.47 0.39 0.32 0.29 0.29 0.29 0.27 0.24 0.23 0.25 0.27 0.28 0.28 0.28"}, "peaks_in_eV_(and_Mb)": {"r²SCAN, whole hole": "535.1 (1.03)", "r²SCAN, half a hole": "536.9 (1.03), 539.2 (1.01)", "LAK, whole hole": "535.0 (1.00)"}, "edge_eV": {"r²SCAN, whole hole": 532.09, "r²SCAN, half a hole": 532.09, "LAK, whole hole": 532.09}, "mean_energy_eV": {"r²SCAN, whole hole": 538.42, "r²SCAN, half a hole": 538.82, "LAK, whole hole": 538.38}}, "absorption_with_the_defect": {"cross-section_in_Mb_at_every_0.5_eV_from_528_eV": {"r²SCAN, whole hole": "0.00 0.00 0.00 0.00 0.00 0.00 0.00 0.00 0.00 0.01 0.04 0.10 0.21 0.34 0.54 0.77 0.95 1.14 1.24 1.22 1.33 1.47 1.46 1.42 1.18 0.87 0.71 0.61 0.53 0.47 0.42 0.36 0.30 0.26 0.25 0.26 0.29 0.30 0.28 0.26 0.25", "r²SCAN, half a hole": "0.00 0.00 0.00 0.00 0.00 0.00 0.00 0.00 0.01 0.03 0.07 0.14 0.20 0.29 0.40 0.52 0.68 0.91 1.00 1.00 1.06 1.07 1.09 1.23 1.59 1.82 1.66 1.22 0.91 0.75 0.65 0.52 0.43 0.37 0.34 0.35 0.37 0.37 0.34 0.32 0.31", "LAK, whole hole": "0.00 0.00 0.00 0.00 0.00 0.00 0.00 0.00 0.00 0.01 0.03 0.09 0.19 0.31 0.51 0.75 0.94 1.14 1.27 1.24 1.29 1.46 1.45 1.38 1.15 0.85 0.68 0.59 0.52 0.46 0.42 0.37 0.31 0.27 0.25 0.25 0.28 0.29 0.28 0.25 0.24"}, "peaks_in_eV_(and_Mb)": {"r²SCAN, whole hole": "538.6 (1.47), 546.4 (0.30)", "r²SCAN, half a hole": "540.6 (1.83)", "LAK, whole hole": "537.1 (1.28), 538.7 (1.48), 546.5 (0.29)"}, "edge_eV": {"r²SCAN, whole hole": 534.18, "r²SCAN, half a hole": 534.3, "LAK, whole hole": 534.29}, "mean_energy_eV": {"r²SCAN, whole hole": 539.43, "r²SCAN, half a hole": 540.18, "LAK, whole hole": 539.44}}, "change_from_the_perfect_film_eV": {"edge": {"r²SCAN, whole hole": 2.09, "r²SCAN, half a hole": 2.22, "LAK, whole hole": 2.19}, "mean energy": {"r²SCAN, whole hole": 1.01, "r²SCAN, half a hole": 1.36, "LAK, whole hole": 1.06}}, "run_times": ["r²SCAN ground state, with core levels and field gradients, in VASP, 2 runs (162 to 163 atoms): 580 to 636 s each on 16 vCPUs (AMD EPYC, Intel Xeon).", "r²SCAN single point with a core hole, and its absorption at that density, in VASP, 2 runs (162 to 163 atoms): 2,106 to 2,296 s each on 16 vCPUs (Intel Xeon).", "r²SCAN single point with half a core hole, and its absorption at that density, in VASP, 2 runs (162 to 163 atoms): 1,381 to 2,085 s each on 16 vCPUs (AMD EPYC).", "LAK single point with a core hole, and its absorption at that density, in VASP, 2 runs (162 to 163 atoms): 1,780 to 2,049 s each on 16 vCPUs (AMD EPYC, Intel Xeon).", "LAK ground state, with core levels and field gradients, in VASP, 2 runs (162 to 163 atoms): 774 to 921 s each on 16 vCPUs (AMD EPYC)."]}